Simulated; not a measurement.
{"what": "Modifying a surface, as before an etch: added HBr, on bare Si(111), with adatoms and rest atoms (2×2)", "coverage": "1 HBr molecule in the cell, which is 0.7 per nm², or 1/12 for each (1×1) cell of the unreconstructed face", "series": "The coverage changes, through 1, 3, 6, 9 and 12 in the cell.", "method": "Plane-wave PAW DFT in our DFT code, with a smooth cutoff centred on 570 eV, a Γ-centred 3×3 mesh, a dipole correction, and Gaussian smearing of 0.02 eV, extrapolated to zero. Slabs and gases were relaxed in r²SCAN+rVV10. RPBE, rev-vdW-DF2 and HSE06 are single points on the r²SCAN+rVV10 structures and lattice, and of those only rev-vdW-DF2 has dispersion. The cell keeps the untreated lattice, so a modified layer can be strained. Energies have no zero-point, thermal or spin–orbit terms, and none is a barrier. Each slab's energy had a search for lower electronic states, spin-polarised ones included (a lighter one in HSE06). Each gas is the lowest of a few shapes, in each functional's own lowest spin, which needn't be the measured ground state.", "starting_surface": "H₁₂Si₇₅, over 153.5 Å². The slab was cut from the bulk crystal, with 3 bilayers, adatoms on T4 sites and an H-capped back. The lowest bilayer and its H are held. The (2×2) pattern is a model of the real face's larger 7×7 reconstruction.", "search": "Basin hopping with short anneals, on the learned potentials PET-MAD-XS and PET-MAD-S (1.6), which have no spin, tried 4,104 structures, with the added atoms on the surface, in its bonds and beneath it. The lowest structures at a neighbouring coverage (after a further search) and with other added elements were also tried here, first on a learned potential. The structure shown was missed by this coverage's own search, and made from the lowest with another element in the added one's place. The surface's own atoms could move, but none was added or lost. A structure didn't count if a molecule had come off (but for a hydride that hydrogen bonds hold), if two like added atoms had bonded, if one lay among the held atoms, or if it stood over 6 Å above the starting top. DFT calculated 13 of them and relaxed 12, with PET-MAD-S choosing the optimiser's steps. DFT ranked them without spin, apart from the few that had a search for lower states, and then tried 7 of the others again with spin. The lowest in this cell needn't be the real surface's form, nor one that it can reach.", "known_errors": "This kind's check against measurements passed for structures, and missed for energies and levels. In r²SCAN+rVV10, 25 bond lengths of adatoms on metals, Si and Ge were off by a mean 1.3% (0.03 Å), and the commonest site was right in all 30 layers, though for I on Ni(100) the lowest structure was a rebuilt one, and not the measured overlayer. It overbound H, O, Cl and I on metals by a mean 12% of the bond to the free atom (0.41 eV in 14 cases, against a mark of 8%), and by 28% in the four with a halogen. On those 14, rev-vdW-DF2 erred by 12% and RPBE by 5%. They take the lowest calculated coverage, which can be below the measured one. In r²SCAN+rVV10, eight changes of a work function, ionisation energy or electron affinity were off by a mean 38% (0.51 eV, against a mark of 25%), and 11 of 12 measured signs were right. The largest error was 87% (2.6 eV), for O on diamond, where the search found a rebuilt layer that the real surface needn't have. No binding energy was checked on a semiconductor. Against nine measured enthalpies of reactions among main-group gases, the bare electronic energies were off by a mean 2% (0.16 eV) in r²SCAN+rVV10, 8% in RPBE, 5% in rev-vdW-DF2 and 2% in HSE06. Against four of tungsten's fluorides, which also lack spin–orbit coupling, r²SCAN+rVV10 overbound by a mean 7% (0.9 eV). Removal energies haven't been checked against measurements, and aren't etch rates. They can jump by several eV between coverages, with how well the hole heals. Of about 1,600 whose remaining atoms another calculation also reached, a fifth were over 10% lower with the rest in its lowest known form. RPBE's removal energies can be far below the others'. In one test each on Si, TiN and HfO₂, relaxing the slabs in RPBE at its own volume raised them by 1, 5 and 19% (up to 0.65 eV), which closed under a fifth of that difference. A second search, twice as hard and from another seed, ended over 0.05 eV a cell above or below the first in 3 of 78 plain overlayers, and in 33 of 76 rebuilt layers. Those 33 differed by a median 3% of the mean reaction energy (0.04 eV), and four by over 10%. On the same structures and one k-point, VASP differed from our DFT code by a mean 0.7% in both 173 reaction energies (0.01 eV) and 100 removal energies (0.03 eV). Lower structures can still have been missed. A rebuilt layer's shift of levels depends on the structure that its search ended in, which all the methods share. In 76 such layers a second search moved it by a mean 22% (0.24 eV) in r²SCAN+rVV10, and by up to 2 eV, with a change of sign. It moved 78 plain overlayers' shifts by a mean 4%, and seven of those by 0.05 to 0.5 eV.", "lowest_structure_in_r²SCAN+rVV10": "Back bonds broken in the cell: 6. Added atoms that lie beneath a neighbour: 0. Atoms other than H, N, O, S and halogens that lie over 1.2 Å from the starting places that they best match: 2 Si (up to 3.8 Å). Still whole: 0 of the 1 HBr. New bonds among the surface's own atoms: 6 Si–Si.", "reaction_energies_eV (negative is downhill)": [{"reaction": "HBr(g) → HBr(surface, split or whole)", "mean_from_the_starting_surface": {"r²SCAN+rVV10": -3.16, "RPBE": -2.48, "rev-vdW-DF2": -2.8, "HSE06": -3.04}, "methods_on_its_sign": "they agree"}], "taking_off_an_atom": {"about": "The energy to take one atom of the surface into the gas, alone or with ligands from within 5 Å. PET-MAD-S ranked up to 12 unlike atoms that have enough within that reach, mostly with only their own and the nearest others, and DFT relaxed what the easiest of those left behind. That had no further search, so each value is an upper bound on its reaction's energy in this cell. A lone atom was taken from a modified site. Bonds and moves are net changes, since a like atom can drop into the hole. Only these products were tried.", "from_this_surface": [{"leaves_as": "SiBr(g)", "its_unpaired_electrons_in_r²SCAN+rVV10": 1, "energy_eV": {"r²SCAN+rVV10": 4.89, "RPBE": 4.44, "rev-vdW-DF2": 5.06, "HSE06": 4.62}, "methods_on_the_sign": "they agree", "bonds_cut": {"Si–Si": 4, "Si–Br": 1}, "its_ligands": "It had none of its 1 ligand, and took 1 from other atoms.", "atoms_tried": 9, "largest_move_of_the_rest_Å": 0.49}], "from_the_starting_surface": [{"leaves_as": "Si(g)", "its_unpaired_electrons_in_r²SCAN+rVV10": 2, "energy_eV": {"r²SCAN+rVV10": 5.23, "RPBE": 4.85, "rev-vdW-DF2": 5.2, "HSE06": 5.11}, "methods_on_the_sign": "they agree", "bonds_cut": {"Si–Si": 4}, "atoms_tried": 5, "largest_move_of_the_rest_Å": 0.53}]}, "the_modified_layer": {"about": "All in r²SCAN+rVV10, as means over each group. For the surface's own atoms, two numbers are the values before and after the modification. Bonds are judged by distance. A back bond joins two of the starting surface's atoms, other than H and terminal groups, and counts as broken once it's 25% longer or another atom has gone into it. ICOHP (more negative for a stronger covalent bond, and not a bond energy) and the bond order ICOBI come from our DFT code's own, still provisional projection, and compare only between bonds of the same elements. Bader's charges are left out where their basins are in doubt. Löwdin's depend on the projection, and show only trends.", "added_atoms": [{"atoms": "1 Br, bonded to 1 Si", "height_over_those_Å": 2.26, "Bader_charge_e": -0.7, "Löwdin_charge_e": -0.2, "Br–Si": {"length_Å": 2.259, "ICOHP_eV": -5.93, "ICOBI": 0.88}}, {"atoms": "1 H, bonded to 1 Si", "height_over_those_Å": 1.49, "Bader_charge_e": -0.66, "Löwdin_charge_e": -0.04, "H–Si": {"length_Å": 1.494, "ICOHP_eV": -5.96, "ICOBI": 0.94}}], "lowest_and_highest_added_atom_over_the_starting_top_Å": [0.38, 1.09], "mean_distance_to_the_nearest_like_added_atom_Å": {"H": 13.31, "Br": 13.31}, "the_surface's_atoms": [{"atoms": "1 Si, bonded to 1 Br of the added atoms", "rise_Å": 0.11, "Bader_charge_e": [-0.13, 0.5], "change_of_Löwdin_charge_e": 0.23, "back_bonds_an_atom": {"before": 4.0, "kept": 3.0, "broken": 1.0}, "kept_back_bonds": {"to": "Si", "length_Å": [2.398, 2.371], "ICOHP_eV": [-5.01, -5.42], "ICOBI": [0.873, 0.902]}}, {"atoms": "1 Si, bonded to 1 H of the added atoms", "rise_Å": -0.42, "Bader_charge_e": [0.35, 0.72], "change_of_Löwdin_charge_e": 0.34, "back_bonds_an_atom": {"before": 3.0, "kept": 3.0}, "kept_back_bonds": {"to": "Si", "length_Å": [2.354, 2.371], "ICOHP_eV": [-5.51, -5.42], "ICOBI": [0.965, 0.93]}}], "broken_back_bonds_in_the_cell": 6, "the_cell's_net_and_summed_absolute_moments_μB": {"after": [-0.0, 1.5]}}, "levels_eV": {"about": "The edges are the highest filled and lowest empty levels on the mesh, from the vacuum over the top face. The whole slab's are often states of its untreated back, so the upper half's take only levels with a third or more of their weight above about the starting slab's middle, and can jump by 1 eV or more as a level crosses that share. They are a thin slab's, which may be surface states, and aren't the bulk's ionisation energy or electron affinity.", "edges": {"r²SCAN+rVV10": {"before": {"whole_slab": [-5.07, -4.35], "upper_half": [-5.07, -4.35]}, "after": {"whole_slab": [-4.77, -4.49], "upper_half": [-4.77, -4.49]}}, "HSE06": {"before": {"whole_slab": [-5.21, -4.15], "upper_half": [-5.21, -4.15]}, "after": {"whole_slab": [-4.9, -4.35], "upper_half": [-4.9, -4.35]}}}, "rise_of_the_vacuum_level_over_the_held_atoms'_potential": {"r²SCAN+rVV10": 0.05, "RPBE": 0.06, "rev-vdW-DF2": 0.06, "HSE06": 0.08}}, "other_structures": {"others_that_r²SCAN+rVV10_relaxed_to_within_0.01_to_0.2_eV_a_cell": 0, "some_with_other_sites_or_bonds (which needn't be the next lowest)": [{"r²SCAN+rVV10_energy_above_this_one_eV_a_cell": 0.31, "added_atoms": "1 Br bonded to 1 Si; 1 H bonded to 1 Si. Broken bonds of the surface's own: 0."}]}, "structure": {"about": "Relaxed in r²SCAN+rVV10, in Cartesian Å, and without its 60 deepest atoms.", "cell": [[13.315, 0.0, 0.0], [-6.657, 11.531, 0.0], [0.0, 0.0, 29.0]], "added": ["Br 8.92 0.02 12.82", "H 8.86 3.81 12.10"], "others": ["Si 4.46 7.66 11.97", "Si -2.20 7.73 11.97", "Si 1.11 1.92 11.77", "Si 5.57 1.93 11.00", "Si 8.86 3.82 10.61", "Si 8.86 0.03 10.56", "Si 5.47 9.41 10.54", "Si -1.18 5.97 10.54", "Si 2.44 7.66 10.54", "Si -4.22 7.71 10.54", "Si -1.20 9.49 10.53", "Si 5.46 5.89 10.53", "Si -0.97 1.93 10.49", "Si 2.14 0.13 10.46", "Si 2.14 3.71 10.46", "Si 4.47 0.09 9.94", "Si 4.47 3.76 9.94", "Si 1.11 5.79 9.94", "Si 7.76 9.59 9.94", "Si 7.79 5.82 9.91", "Si 1.12 9.55 9.90", "Si -2.20 3.91 9.90", "Si 4.47 11.47 9.88", "Si 7.65 1.93 9.84", "Si -2.20 7.73 9.37", "Si 4.46 7.65 9.36", "Si 1.09 1.92 9.34"]}, "run_times": ["r²SCAN+rVV10 relaxation of the starting surface in our DFT code, with other functionals' single points (87 atoms): 509 s on 16 vCPUs (AMD EPYC).", "r²SCAN+rVV10 relaxations of a gas in our DFT code, with other functionals' single points, 3 runs (1 to 2 atoms): 320 to 578 s each on 8 vCPUs (AMD EPYC).", "r²SCAN+rVV10 relaxations with the treatment undone, in our DFT code (87 atoms): 156 s on 16 vCPUs (Intel Xeon 6975P-C).", "r²SCAN+rVV10 relaxations of the surfaces that products leave behind, in our DFT code, with other functionals' single points, 3 runs (86 to 87 atoms): 1,273 to 13,927 s each on 16 vCPUs (AMD EPYC, AMD EPYC 9755, Intel Xeon 6975P-C).", "HSE06 single points in our DFT code, from r²SCAN+rVV10's states, 3 runs (87 atoms): 42 to 72 s each on one H100.", "basin hopping on the learned potentials PET-MAD-XS and PET-MAD-S (1.6), 3 runs (89 atoms): 626 to 967 s each on 16 vCPUs (AMD EPYC).", "r²SCAN+rVV10 relaxations of a coverage's candidates in our DFT code, with other functionals' single points, 3 runs (89 atoms): 2,069 to 5,479 s each on 16 vCPUs (AMD EPYC, Intel Xeon 6975P-C).", "relaxations with a learned potential, and not DFT, 2 runs (89 atoms): 1 s each on one shared H100."]}